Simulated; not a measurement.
{"formula": "Ag7Au4Sb", "space_group": "C2/m", "property": "band gap", "method": {"name": "HSE06, without phonons or spin–orbit coupling, but for the values that name the coupling", "program": "dft", "known_error": "In our tests HSE06 closed several narrow gaps, of up to 0.3 eV, and an optical one of 0.75 eV. A zero can also be false where the real crystal has a lower symmetry."}, "values": {"band_gap_eV": 0.0, "band_gap_with_spin_orbit_eV": 0.0}, "structure": {"cell": {"a": 9.319, "b": 4.15, "c": 11.879, "beta": 109.63}, "sites": [["Ag", "2a", 0, 0, 0], ["Ag", "4i", 0.0001, 0, 0.2419], ["Ag", "4i", 0.3318, 0, 0.5911], ["Ag", "4i", 0.3356, 0, 0.838], ["Au", "4i", 0.3316, 0, 0.3241], ["Au", "4i", 0.3323, 0, 0.0808], ["Sb", "2c", 0, 0, 0.5]], "relaxed_in": "r²SCAN", "starting_structure": "a calculated one from the Alexandria database"}, "ground_state": {"method": "r²SCAN", "program": "dft", "energy_above_hull_meV_per_atom": 36, "band_gap_eV": 0.0, "band_gap_with_spin_orbit_eV": 0.0, "magnetic_order": "none"}, "notes_on_the_results": {"notes": ["When HSE06 is made self-consistent with spin–orbit coupling, there is still no gap."]}, "run_times": {"this_property": ["HSE06 single point with band energies (12 atoms, 100 k-points, bands at 12 k-points): 94 s on 16 vCPUs (Intel Xeon).", "r²SCAN+SOC single point with band energies (12 atoms, 144 k-points, with a search for the band edges over many further k-points): 67 s on 16 vCPUs (Intel Xeon).", "HSE06+SOC single point with band energies (12 atoms, 100 k-points, bands at 3 k-points): 18 min on 16 vCPUs (Intel Xeon).", "Together these used 5.6 vCPU-hours."]}}